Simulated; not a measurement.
{"formula": "Ba6SeS4", "space_group": "Cmcm", "property": "magnetic ground state among collinear orders", "method": {"name": "r²SCAN+rVV10", "program": "dft", "known_error": "On metals with no moment on V to Ni or in an f shell in our tests, it told rightly whether a magnet has a net moment or is an antiferromagnet in 4 of 7, gave moments to 7 of 18 that have no magnetic order, and made weak magnets' moments several times too large. Its competing phases and elements may have used any of our builds. Put on one zero, their energies agreed within 0.13 meV per atom in nine of ten, but about one magnetic run in fifty ended in another state."}, "notes": ["The moments are spins alone, and a site's is that within a sphere whose radius is about 0.4 of its atom's shortest bond.", "A label such as Ba4 counts that element's sites, in the structure's order."], "caution": "Some of these results are doubtful; see the notes after them.", "structure": {"cell": {"a": 4.51, "b": 14.815, "c": 22.857}, "sites": [["Ba", "4a", 0, 0, 0], ["Ba", "4c", 0, 0.1763, 0.25], ["Ba", "8f", 0, 0.2754, 0.5812], ["Ba", "8f", 0, 0.4559, 0.1637], ["Se", "4c", 0, 0.8419, 0.25], ["S", "8f", 0, 0.0907, 0.126], ["S", "8f", 0, 0.3622, 0.0432]], "relaxed_in": "r²SCAN+rVV10", "starting_structure": "a calculated one from the Alexandria database"}, "values": {"magnetic_order": "antiferromagnetic", "kind_of_order_is_decided_in_this_method": true, "net_moment_μB_per_formula_unit": 0.0, "site_moments_μB": {"Ba4": [0.04, -0.04]}, "list_of_orders": [{"order": "spins opposed in all of the Ba4–Ba4 pairs at 4.51 Å and half at 7.60 Å", "energy_meV_per_magnetic_atom": -6.1}, {"order": "the ground state's order (spins opposed in all of the Ba4–Ba4 pairs at 4.51 Å and none at 7.60 Å)", "energy_meV_per_magnetic_atom": -5.3}, {"order": "an opposed order", "energy_meV_per_magnetic_atom": -2.6}, {"order": "parallel spins", "energy_meV_per_magnetic_atom": 0}]}, "ground_state": {"method": "r²SCAN+rVV10", "program": "dft", "energy_above_hull_meV_per_atom": 61}, "notes_on_the_results": {"notes": ["By their coarse meshes of k-points, the list's energies can be several meV off.", "Spins are parallel out to 3.94 Å, and opposed in all of the Ba4–Ba4 pairs at 4.51 Å and in all at 5.99 Å. Each spin is spread over several atoms or lies between them. The spin density's absolute value adds up to 0.88 μB per formula unit, and the moments within atomic spheres, without their signs, to 0.09. The state that counts as parallel spins has a net moment of 0.99 μB per formula unit. DFT often gives a metal weak moments that the real one lacks, so this one's may not be real.", "This is the lowest state found from 17 collinear starts. The list's distances and energies, per magnetic atom, are from rougher runs with fewer k-points, on the structure relaxed from parallel spins. With the full k-points, and relaxed only where that promised a gain, this state lies 6.7 meV per magnetic atom below parallel spins. Relaxing this order promised next to no gain, so its structure is the one to which the parallel start relaxed. Most of the moment lies outside the spheres of the atoms that count as magnetic, so these energies aren't couplings between those atoms' spins. The list leaves out the starts that lost their opposed spins, or that were compared only on other k-points, and some higher states. With the full k-points, the start that is lowest in the list ends 0.1 meV per magnetic atom above this order, before either is relaxed. The atoms that count as magnetic here are 1/3 of the Ba."]}}